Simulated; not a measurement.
{"subject": "A step of wet etching: the Si–O bond of Si(CH₃)₃–OSi(OH)₃, attacked in water by OH⁻, with 3 further water molecules", "context": "The cluster is a free molecule that stands for one site of a silylated oxide or low-k film, with no lattice to hold it. The etchant is met in TMAH, KOH and ammonia baths. Clusters and etchants are crossed systematically, so this needn't be a workable etch, and one step's rate isn't a film's etch rate.", "cluster_smiles": "C[Si:1](C)(C)[O:2][Si](O)(O)O", "etchant_smiles": "[OH-:3]", "numbered_atoms": "1 is the centre, 2 leaves it, and 3 or an atom like it attacks. Protons on N, O, S and halogens are free to move, so the names are of the starting forms.", "total_charge": -1, "method": {"search": "A learned potential (OrbMol-v2), with a correction for the solvent that we fitted to DFT, searched at random for the complexes, intermediates and saddles, with protons passing directly or by way of the other molecules. It kept only paths on which the named etchant breaks the named bond, though a water may bind the centre too, and which leave the cluster's other bonds whole. So an attack by another of the molecules, on another bond or on a capping group may be faster. Most of that search ran on a quicker network that we taught to copy the potential, which then refined the lowest. All structures are closed shells, so no path by way of radicals, or of the solid's own electrons and holes, was searched.", "structures_and_vibrations": "B3LYP-D4 in PySCF, in a C-PCM continuum of water with SMD's radii (but at least 2 Å for metals), then converged the lowest candidates, followed each saddle downhill to both its ends by relaxations in short steps, and gave the vibrations, by differences of its forces. Its basis is def2-SVP on H to F, and def2-TZVP on heavier atoms without the main groups' f functions, with diffuse functions on N, chalcogens and halogens. Every structure, vibration and energy here is from DFT or beyond. ", "energies": "Final energies are single points by PySCF, in the def2-TZVPD basis with density fitting, in SMD's continuum of water at 25 °C, with SMD18's radii for Br and I and at least 2 Å for each metal. Elements past Kr have def2's scalar-relativistic core potentials, and there is no other relativity, no spin–orbit coupling and no counterpoise correction. The second continuum is C-PCM, with 1.2 times the van der Waals radii (1.32 Å for H, and at least 2.4 Å for metals) and no surface tensions. The values in a vacuum are on the same structures. There most ions with two or more negative charges don't bind their last electrons, which only the basis holds in. CCSD(T) is a composite estimate of its basis limit in a vacuum, with ωB97M-V's solvation energy added: Hartree–Fock in quadruple zeta, MP2's correlation extrapolated from triple and quadruple zeta (both by PySCF), and Psi4's DLPNO-CCSD(T) less its local MP2 in triple zeta, with its normal cut-offs, but for a tight one on pairs and looser ones on triples. The bases are jun-cc-pV(n+d)Z for H, B to F and Al to Cl, cc-pwCVnZ for the d block, and aug-cc-pwCVnZ less its highest diffuse shell for the heavier p block, with core potentials from Cu on. The d block's outer cores and the heavier p block's d shells are correlated, and other cores are frozen. On 14 small reactions of ours, the local approximation was 0.014 eV (0.6% of their mean size) from canonical CCSD(T) on average, and at most 0.04 eV (3%), and bound every complex a little too weakly.", "charges_and_bond_orders": "Charges, Wiberg's bond orders (both in intrinsic atomic orbitals) and frontier levels are ωB97M-V's in SMD. Atoms are numbered by their lines in that point's own structure, and angles are in degrees.", "free_energies": "A free energy adds to each method's energy the zero-point and thermal terms of a rigid rotor and harmonic oscillator, with Grimme's free-rotor entropy for soft modes, at 1 mol/L. Each state is the lowest arrangement that was found for it, with no symmetry number or entropy of conformers, so values are for one bond. Changes of conformer and of hydrogen bonds, the moves of protons away from an intermediate's centre or within the reactants' and products' complexes, and a metal's uptake of water are all taken to be fast.", "barriers_and_rates": "The barrier is the largest rise in free energy along the path, from the separate reactants, their complex, or any intermediate that is reached before that rise's top. B3LYP-D4, with estimated thermal terms, judges which minima off the path are so reached. But where such a minimum seemed deep enough to raise the barrier, and its way in lay within about 30 kJ/mol of that top, ωB97M-V at 25 °C settles it for all methods. Every method's barrier is along the path that is lowest by ωB97M-V, which needn't be its own lowest. Rates are Eyring's, with no tunnelling or recrossing. The continuum is that of pure water at 25 °C at every temperature, which is a rough stand-in for a hot or concentrated bath, and its own entropy is counted in the energy. Bringing molecules together costs a gas's entropy here, so a barrier from the separate reactants probably grows too fast with temperature, by roughly 15 kJ/mol in 100 K, and these rates give no reliable activation energy."}, "known_errors": "These calculations missed their check against measurements, in every method. On 31 measured rates of molecules in water, ωB97M-V's barriers are 13 kJ/mol (17%) off on average, which is over a hundredfold in rate. It orders 49 of 53 clearly different pairs of molecules' rates rightly, but its differences are about as far off as the measured ones are large. Against 19 etch rates of Si, Ge and their compounds, each taken as one site's barrier, it's 27 kJ/mol (30%) off, and orders only 16 of 21 clear pairs rightly, so it doesn't predict selectivities. Its 22 activation energies are 30 kJ/mol (51%) too low on average. No molecule tested an oxidation, fluoride's attack on Si, or any bond of Si or Ge but Si–O, and nothing tested HfO₂, ZrO₂, a low-k film or any III–V compound but AlN. For Si–O bonds, ωB97M-V's barriers are 13 kJ/mol (19%) too high on average for four methylsiloxanes with H₃O⁺ and OH⁻, but 30 (30%) too low against six etch rates of silica. Water's own path also runs in such a bath, so a barrier above water's doesn't mean that this etchant slows the step. In our own tests, three new searches in place of the one, with an earlier and less thorough way of following them up, moved 102 barriers by 4 kJ/mol (6%) on average, 13 of them by over 10, and by at most 26. Converging and vibrating the structures again in a triple-zeta basis on every atom moved 21 smaller cases' barriers by 1.2 kJ/mol (1.4%) on average, and by at most 4. The forces leave out the grid's response. Adding it, on a finer grid, moved 34 structures' free energies by 0.3 kJ/mol on average (0.4% of a typical barrier), and by at most 3.", "separate_reactants": {"about": "The zero of every level is the cluster alone at 1 mol/L, and the etchant together with its waters at 1 mol/L, each in the continuum.", "cluster": {"centre": "Si2", "centre's_charge": 1.6, "centre's_neighbours": [{"atoms": "Si2–O5", "group": "O(Si), which leaves", "length_ang": 1.676, "bond_order": 0.69, "charge": -1.01, "hydrogen_bonds_accepted": 0}, {"atoms": "Si2–C1", "group": "CH₃", "length_ang": 1.861, "bond_order": 0.84, "charge": -0.91, "angle_from_the_leaving_atom": 106}, {"atoms": "Si2–C3", "group": "CH₃", "length_ang": 1.864, "bond_order": 0.83, "charge": -0.92, "angle_from_the_leaving_atom": 108}, {"atoms": "Si2–C4", "group": "CH₃", "length_ang": 1.864, "bond_order": 0.83, "charge": -0.92, "angle_from_the_leaving_atom": 108}], "highest_filled_eV": -10.325, "lowest_empty_eV": 0.655, "imaginary_modes_counted_as_real_per_cm": ["32i"]}, "etchant_with_its_waters": {"molecules": "OH⁻ + 3 H₂O", "highest_filled_eV": -9.85}}, "mechanism": "associative: the centre takes a new group, and the bond breaks afterwards", "lowest_path_found": [{"point": "the reactants' complex", "molecules": "Si₂C₃H₁₁O₄⁻ + 4 H₂O", "free_energy_at_25_C_kJ_per_mol": {"ωB97M-V": -10.4, "PBE0-D3(BJ)": -12.5, "r²SCAN-D4": -16.2, "LC-ωPBE-D3(BJ)": -4.8, "CCSD(T)": -10.4, "ωB97M-V in C-PCM": -9.8}, "energy_without_thermal_terms_by_ωB97M-V_kJ_per_mol": -89.5, "centre": "Si2", "centre's_charge": 1.6, "centre's_neighbours": [{"atoms": "Si2–O5", "group": "O(Si), which leaves", "length_ang": 1.66, "bond_order": 0.73, "charge": -1.02, "hydrogen_bonds_accepted": 0}, {"atoms": "Si2–C1", "group": "CH₃", "length_ang": 1.867, "bond_order": 0.83, "charge": -0.91, "angle_from_the_leaving_atom": 107}, {"atoms": "Si2–C3", "group": "CH₃", "length_ang": 1.869, "bond_order": 0.81, "charge": -0.91, "angle_from_the_leaving_atom": 110}, {"atoms": "Si2–C4", "group": "CH₃", "length_ang": 1.869, "bond_order": 0.81, "charge": -0.91, "angle_from_the_leaving_atom": 109}], "imaginary_modes_counted_as_real_per_cm": ["22i"]}, {"point": "saddle 1", "what": "Between the two ends of its descents, Si2–O11 forms.", "unstable_mode_per_cm": "133i", "that_mode_mostly_changes": ["Si2–O11"], "free_energy_at_25_C_kJ_per_mol": {"ωB97M-V": 69.1, "PBE0-D3(BJ)": 78.4, "r²SCAN-D4": 70.5, "LC-ωPBE-D3(BJ)": 79.5, "CCSD(T)": 75.8, "ωB97M-V in C-PCM": 69.3}, "energy_without_thermal_terms_by_ωB97M-V_kJ_per_mol": -3.6, "centre": "Si2", "centre's_charge": 1.52, "centre's_neighbours": [{"atoms": "Si2–O5", "group": "O(Si), which leaves", "length_ang": 1.759, "bond_order": 0.57, "charge": -1.03, "hydrogen_bonds_accepted": 0}, {"atoms": "Si2–C1", "group": "CH₃", "length_ang": 1.875, "bond_order": 0.84, "charge": -0.88, "angle_from_the_leaving_atom": 99}, {"atoms": "Si2–C3", "group": "CH₃", "length_ang": 1.884, "bond_order": 0.83, "charge": -0.88, "angle_from_the_leaving_atom": 98}, {"atoms": "Si2–C4", "group": "CH₃", "length_ang": 1.883, "bond_order": 0.84, "charge": -0.87, "angle_from_the_leaving_atom": 95}, {"atoms": "Si2–O11", "group": "OH", "length_ang": 2.42, "bond_order": 0.18, "charge": -0.91, "hydrogen_bonds_accepted": 2, "angle_from_the_leaving_atom": 173}]}, {"point": "intermediate 1", "what": "an adduct", "molecules": "Si₂C₃H₁₃O₅⁻ + 3 H₂O", "free_energy_at_25_C_kJ_per_mol": {"ωB97M-V": 59.1, "PBE0-D3(BJ)": 70.6, "r²SCAN-D4": 64.3, "LC-ωPBE-D3(BJ)": 70.3, "CCSD(T)": 63.4, "ωB97M-V in C-PCM": 58.8}, "energy_without_thermal_terms_by_ωB97M-V_kJ_per_mol": -16.9, "centre": "Si2", "centre's_charge": 1.51, "centre's_neighbours": [{"atoms": "Si2–O5", "group": "O(Si), which leaves", "length_ang": 1.871, "bond_order": 0.45, "charge": -1.06, "hydrogen_bonds_accepted": 0}, {"atoms": "Si2–C1", "group": "CH₃", "length_ang": 1.888, "bond_order": 0.82, "charge": -0.88, "angle_from_the_leaving_atom": 94}, {"atoms": "Si2–C3", "group": "CH₃", "length_ang": 1.9, "bond_order": 0.81, "charge": -0.87, "angle_from_the_leaving_atom": 91}, {"atoms": "Si2–C4", "group": "CH₃", "length_ang": 1.9, "bond_order": 0.81, "charge": -0.87, "angle_from_the_leaving_atom": 89}, {"atoms": "Si2–O11", "group": "OH", "length_ang": 1.956, "bond_order": 0.4, "charge": -0.86, "hydrogen_bonds_accepted": 2, "angle_from_the_leaving_atom": 175}]}, {"point": "saddle 2", "what": "Between the two ends of its descents, Si2–O5 breaks.", "unstable_mode_per_cm": "88i", "that_mode_mostly_changes": ["Si2–O5"], "free_energy_at_25_C_kJ_per_mol": {"ωB97M-V": 65.8, "PBE0-D3(BJ)": 78.3, "r²SCAN-D4": 71.6, "LC-ωPBE-D3(BJ)": 78.4, "CCSD(T)": 71.8, "ωB97M-V in C-PCM": 68.6}, "energy_without_thermal_terms_by_ωB97M-V_kJ_per_mol": -14.6, "centre": "Si2", "centre's_charge": 1.52, "centre's_neighbours": [{"atoms": "Si2–O5", "group": "O(Si), which leaves", "length_ang": 2.277, "bond_order": 0.22, "charge": -1.06, "hydrogen_bonds_accepted": 1}, {"atoms": "Si2–C1", "group": "CH₃", "length_ang": 1.884, "bond_order": 0.84, "charge": -0.87, "angle_from_the_leaving_atom": 82}, {"atoms": "Si2–C3", "group": "CH₃", "length_ang": 1.887, "bond_order": 0.83, "charge": -0.88, "angle_from_the_leaving_atom": 83}, {"atoms": "Si2–C4", "group": "CH₃", "length_ang": 1.879, "bond_order": 0.83, "charge": -0.89, "angle_from_the_leaving_atom": 87}, {"atoms": "Si2–O12", "group": "OH", "length_ang": 1.79, "bond_order": 0.56, "charge": -0.91, "hydrogen_bonds_accepted": 1, "angle_from_the_leaving_atom": 174}]}, {"point": "the products' complex", "molecules": "SiC₃H₁₀O + SiH₃O₄⁻ + 3 H₂O", "free_energy_at_25_C_kJ_per_mol": {"ωB97M-V": 2.8, "PBE0-D3(BJ)": 1.1, "r²SCAN-D4": -4.0, "LC-ωPBE-D3(BJ)": 8.8, "CCSD(T)": 4.5, "ωB97M-V in C-PCM": 2.8}, "energy_without_thermal_terms_by_ωB97M-V_kJ_per_mol": -74.5, "centre": "Si2", "centre's_charge": 1.58, "centre's_neighbours": [{"atoms": "Si2–O5", "group": "O(Si), which leaves", "length_ang": 3.635, "bond_order": 0, "charge": -1.08, "hydrogen_bonds_accepted": 2}, {"atoms": "Si2–C1", "group": "CH₃", "length_ang": 1.869, "bond_order": 0.82, "charge": -0.91}, {"atoms": "Si2–C3", "group": "CH₃", "length_ang": 1.871, "bond_order": 0.81, "charge": -0.92}, {"atoms": "Si2–C4", "group": "CH₃", "length_ang": 1.866, "bond_order": 0.83, "charge": -0.91}, {"atoms": "Si2–O10", "group": "OH", "length_ang": 1.672, "bond_order": 0.75, "charge": -0.92, "hydrogen_bonds_accepted": 1}]}], "barrier": {"at_25_C_kJ_per_mol": {"ωB97M-V": 79.5, "PBE0-D3(BJ)": 90.9, "r²SCAN-D4": 87.8, "LC-ωPBE-D3(BJ)": 84.3, "CCSD(T)": 86.2, "ωB97M-V in C-PCM": 79.2}, "range_over_the_methods_kJ_per_mol": 11.7, "that_range_as_percent_of_ωB97M-V's_barrier": 15, "by_ωB97M-V_it_runs": "from the reactants' complex to saddle 1", "its_parts_by_ωB97M-V_kJ_per_mol": {"energy_in_a_vacuum": 69.0, "the_continuum": 16.9, "zero_point_energy": -6.9, "thermal_enthalpy": 0.0, "minus_T_times_entropy": 0.4}, "the_same_rise_by_the_structures'_B3LYP-D4_kJ_per_mol": 98.2}, "rates": [{"celsius": 25, "barrier_by_ωB97M-V_kJ_per_mol": 79.5, "log10_of_the_rate_per_second_with_1_mol_per_L_of_etchant": {"ωB97M-V": -1.1, "PBE0-D3(BJ)": -3.1, "r²SCAN-D4": -2.6, "LC-ωPBE-D3(BJ)": -2.0, "CCSD(T)": -2.3, "ωB97M-V in C-PCM": -1.1}, "log10_of_the_dilute_rate_constant_from_the_separate_reactants_by_ωB97M-V_L_per_mol_s": 0.7}, {"celsius": 80, "barrier_by_ωB97M-V_kJ_per_mol": 80.5, "log10_of_the_rate_per_second_with_1_mol_per_L_of_etchant": {"ωB97M-V": 1.0, "PBE0-D3(BJ)": -0.6, "r²SCAN-D4": -0.2, "LC-ωPBE-D3(BJ)": -0.6, "CCSD(T)": 0.0, "ωB97M-V in C-PCM": 0.9}}], "net_reaction": {"about": "That bond's reaction with the neutral reagent, between separate molecules in the continuum with no explicit water, each at 1 mol/L but for water, which is pure. Against eight measured equilibria, ωB97M-V's net reactions are 28 kJ/mol (109%) too favourable for the four in which HF replaces a borate's OH, and 6 (47%) off on average for the rest.", "smiles": "C[Si](C)(C)O[Si](O)(O)O + O >> C[Si](C)(C)O + O[Si](O)(O)O", "free_energy_at_25_C_kJ_per_mol": {"ωB97M-V": 5.7, "PBE0-D3(BJ)": 6.3, "r²SCAN-D4": 4.5, "LC-ωPBE-D3(BJ)": 8.5, "CCSD(T)": 6.8, "ωB97M-V in C-PCM": 5.8}, "energy_without_thermal_terms_by_ωB97M-V_kJ_per_mol": 23.9}, "other_saddles_or_held_points": {"about": "These are the structures' own B3LYP-D4 energies, with no thermal terms, above the reactants' complex. None is on the paths above.", "list": [{"between": ["the reactants' complex", "the products' complex"], "is_a_saddle": true, "energy_kJ_per_mol": 120.6, "changing_bonds_ang": ["Si–O 2.58"]}]}, "starts_in_the_search": 10516, "series": ["Si–OSi(OH)₃, with OH or CH₃ on the centre, in which what changes is the number of CH₃ groups on the centre", "Si(CH₃)₃–OSi(OH)₃ with each etchant"], "structures_ang": {"the separate cluster": ["C 0.528 1.488 2.069", "Si 0.647 0.422 0.548", "C 1.447 1.340 -0.864", "C 1.530 -1.180 0.903", "O -0.928 0.057 0.106", "Si -1.859 -0.747 -0.932", "O -2.754 -1.910 -0.203", "O -0.844 -1.360 -2.069", "O -3.027 0.198 -1.583", "H 0.018 0.955 2.888", "H -0.031 2.415 1.860", "H 1.535 1.771 2.421", "H 0.890 2.262 -1.099", "H 1.481 0.718 -1.773", "H 2.481 1.623 -0.605", "H 1.024 -1.739 1.708", "H 1.561 -1.822 0.007", "H 2.569 -0.990 1.221", "H -2.290 -2.606 0.285", "H -1.220 -1.874 -2.798", "H -2.757 0.979 -2.088"], "the reactants' complex": ["C -2.883 1.419 1.303", "Si -1.627 0.560 0.222", "C -1.945 -1.281 0.195", "C -1.677 1.246 -1.515", "O -0.139 0.866 0.890", "Si 1.468 0.574 0.641", "O 2.151 1.958 0.042", "O 1.694 -0.708 -0.280", "O 2.169 0.467 2.136", "O 1.546 -0.441 -2.852", "O 1.201 -3.010 0.811", "O 1.524 -1.964 3.299", "O 1.602 2.272 -2.650", "H -2.848 1.031 2.335", "H -2.695 2.505 1.341", "H -3.904 1.264 0.915", "H -1.241 -1.796 -0.477", "H -1.837 -1.716 1.203", "H -2.969 -1.491 -0.158", "H -1.439 2.323 -1.523", "H -2.679 1.116 -1.957", "H -0.950 0.731 -2.164", "H 1.963 2.143 -0.909", "H 2.360 -0.808 -3.227", "H 1.977 -0.368 2.625", "H 1.565 1.296 -2.831", "H 1.370 -2.119 0.346", "H 0.267 -3.205 0.646", "H 2.271 -2.402 3.734", "H 1.400 -2.450 2.442", "H 1.620 -0.584 -1.846", "H 0.685 2.573 -2.736"], "saddle 1": ["C -0.967 -1.814 -1.744", "Si -0.378 -0.458 -0.589", "C 0.243 1.080 -1.481", "C 0.145 -1.007 1.134", "O -1.942 0.170 -0.084", "Si -2.465 1.333 0.887", "O -1.347 2.481 1.218", "O -3.025 0.610 2.261", "O -3.767 2.134 0.266", "O 1.287 2.178 1.817", "O 1.879 -1.190 -1.065", "O 3.006 0.593 0.405", "O 1.786 -3.750 -0.712", "H -1.185 -2.737 -1.180", "H -0.227 -2.059 -2.519", "H -1.901 -1.501 -2.240", "H 0.829 0.824 -2.375", "H 0.879 1.701 -0.833", "H -0.614 1.698 -1.796", "H -0.664 -1.642 1.533", "H 0.232 -0.143 1.810", "H 1.083 -1.572 1.177", "H -0.397 2.273 1.411", "H -3.350 1.189 2.967", "H -3.614 2.695 -0.509", "H 1.686 3.058 1.756", "H 1.815 -2.738 -0.864", "H 2.068 -0.994 -1.994", "H 1.892 1.585 1.294", "H 3.597 0.113 1.002", "H 0.846 -3.976 -0.762", "H 2.570 -0.133 -0.190"], "intermediate 1": ["C -0.995 -1.743 -1.789", "Si -0.228 -0.444 -0.653", "C 0.253 1.193 -1.490", "C 0.090 -0.947 1.151", "O -1.884 0.261 -0.144", "Si -2.376 1.365 0.893", "O -1.285 2.532 1.265", "O -2.856 0.732 2.350", "O -3.721 2.163 0.338", "O 1.377 2.222 1.846", "O 1.571 -1.110 -1.036", "O 3.043 0.544 0.426", "O 1.928 -3.691 -0.553", "H -0.848 -2.752 -1.365", "H -0.501 -1.741 -2.776", "H -2.074 -1.593 -1.943", "H 0.929 1.034 -2.346", "H 0.782 1.850 -0.781", "H -0.633 1.741 -1.845", "H -0.765 -1.549 1.500", "H 0.141 -0.066 1.810", "H 1.008 -1.532 1.304", "H -0.336 2.319 1.440", "H -3.373 -0.086 2.314", "H -3.689 2.472 -0.579", "H 1.780 3.096 1.739", "H 1.779 -2.713 -0.734", "H 1.806 -0.968 -1.964", "H 1.957 1.609 1.326", "H 3.554 -0.003 1.041", "H 1.045 -4.084 -0.611", "H 2.521 -0.110 -0.135"], "saddle 2": ["C -1.567 0.040 0.679", "Si -0.496 0.939 -0.583", "C 1.355 1.266 -0.412", "C -1.131 0.994 -2.351", "O 0.208 -1.179 -1.035", "Si 1.152 -2.151 -0.210", "O 1.114 -2.039 1.433", "O 2.772 -2.003 -0.572", "O 0.756 -3.743 -0.516", "O 1.270 0.218 3.005", "O -0.115 2.565 2.506", "O -1.052 2.551 -0.038", "O -1.756 -2.641 -1.973", "H -2.314 0.719 1.119", "H -0.964 -0.380 1.496", "H -2.095 -0.799 0.203", "H 1.565 2.346 -0.357", "H 1.903 0.848 -1.268", "H 1.765 0.804 0.498", "H -0.683 0.226 -2.995", "H -2.226 0.857 -2.365", "H -0.923 1.983 -2.793", "H 1.181 -1.166 1.886", "H 2.983 -1.903 -1.511", "H -0.113 -3.847 -0.939", "H 0.771 1.044 2.789", "H -0.500 2.616 1.588", "H -0.880 2.604 3.100", "H -0.621 3.284 -0.503", "H 2.191 0.505 3.101", "H -2.500 -2.542 -1.361", "H -1.048 -2.014 -1.619"], "the products' complex": ["C 0.385 -1.107 -2.004", "Si 1.467 0.183 -1.193", "C 2.340 -0.565 0.283", "C 2.707 0.884 -2.398", "O -1.594 0.896 0.632", "Si -1.373 0.230 2.058", "O -1.031 -1.390 2.023", "O -0.126 0.879 2.926", "O -2.767 0.433 2.954", "O 0.528 1.471 -0.690", "O -3.087 -0.373 -1.084", "O -2.514 -2.741 0.125", "O 1.412 2.712 1.558", "H 1.000 -1.940 -2.385", "H -0.180 -0.684 -2.850", "H -0.338 -1.523 -1.283", "H 2.972 0.182 0.792", "H 1.613 -0.953 1.014", "H 2.988 -1.402 -0.030", "H 3.315 1.673 -1.923", "H 2.205 1.323 -3.276", "H 3.394 0.098 -2.754", "H -1.554 -1.926 1.380", "H 0.425 1.566 2.477", "H -2.810 -0.033 3.801", "H -0.335 1.233 -0.190", "H -4.002 -0.088 -0.950", "H -2.537 0.160 -0.419", "H -2.779 -1.936 -0.392", "H -1.916 -3.228 -0.462", "H 1.160 2.360 0.666", "H 1.033 3.603 1.594"]}, "run_times": ["search by a learned potential (OrbMol-v2) plus a model of solvation (32 atoms): 1,159 s on 32 vCPUs (AMD EPYC).", "convergence of saddles, with the descents to their ends, by B3LYP-D4 in C-PCM water, in PySCF, 3 runs (32 atoms): 693 to 1,490 s each on 16 vCPUs (AMD EPYC).", "relaxation of the lowest candidates by B3LYP-D4 in C-PCM water, in PySCF, 4 runs (32 atoms): 44 to 834 s each on 16 vCPUs (AMD EPYC).", "vibrations by B3LYP-D4 in C-PCM water, in PySCF, 5 runs (32 atoms): 715 to 1,053 s each on 32 vCPUs (AMD EPYC).", "search by a learned potential (OrbMol-v2) plus a model of solvation, 3 runs (11 to 21 atoms): 20 to 305 s each on 16 vCPUs (AMD EPYC, Intel Xeon).", "relaxation of the lowest candidates by B3LYP-D4 in C-PCM water, in PySCF (21 atoms): 327 s on 8 vCPUs (AMD EPYC).", "vibrations by B3LYP-D4 in C-PCM water, in PySCF (21 atoms): 338 s on 16 vCPUs (AMD EPYC).", "relaxation of the lowest candidates by B3LYP-D4 in C-PCM water, in PySCF, 4 runs (3 to 15 atoms): 17 to 108 s each on 4 vCPUs (AMD EPYC).", "vibrations by B3LYP-D4 in C-PCM water, in PySCF, 4 runs (3 to 15 atoms): 7 to 264 s each on 4 vCPUs (AMD EPYC).", "search by a learned potential (OrbMol-v2) plus a model of solvation, 2 runs (3 to 9 atoms): 10 to 208 s each on 4 vCPUs (AMD EPYC).", "def2-TZVPD single points in PySCF, in four functionals in SMD water, and in ωB97M-V also in C-PCM and a vacuum, 5 runs (32 atoms): 708 to 829 s each on 8 vCPUs (AMD EPYC).", "def2-TZVPD single points in PySCF, in four functionals in SMD water, and in ωB97M-V also in C-PCM and a vacuum, 5 runs (3 to 21 atoms): 18 to 441 s each on 4 vCPUs (AMD EPYC, Intel Xeon)."]}